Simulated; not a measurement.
{"formula": "AlTa(PO4)2(SO4)", "space_group": "Cc", "property": "large polarons", "method": {"name": "r²SCAN, by Fröhlich's model and Feynman's solution of it, from the band masses, the Born charges and the vibrations at Γ", "program": "dft", "known_error": "In our tests on six simple semiconductors and halides, the electrons' coupling lay within 20% of the value that follows from measurements in five (listed by Devreese, arXiv:cond-mat/0004497) and was half of it in CuCl (whose measured phonon we took from memory), and holes, edges of d or f bands and compounds of Pb, Bi or Po weren't tested."}, "notes": ["Spin–orbit coupling is left out. Where an edge is made of the levels of Ta, other than s levels, it can change that carrier's mass severalfold, and the other values change with the mass.", "Masses are in electron masses, at the polar phonons' energy from each band edge, and α is the Fröhlich coupling. The model leaves out short-range forces, which can trap a carrier whatever its α.", "Here k is in the reciprocal vectors of the cell that is given.", "The remaining notes are on the crystal's structure and ground state.", "In a wide-gap oxide of Ti, V, Nb, Ta, Mo or W, the gap in r²SCAN is typically 0 to 15% below the measured edge of absorption, by our tests."], "caution": "Some of these results are doubtful; see the notes after them.", "structure": {"cell": {"a": 14.701, "b": 8.468, "c": 8.758, "beta": 124.3}, "sites": [["Al", "4a", -0.003, 0.2479, -0.0013], ["Ta", "4a", 0.217, 0.2587, 0.6467], ["P", "4a", 0.0934, 0.4697, 0.8118], ["P", "4a", 0.4675, 0.4091, 0.8063], ["S", "4a", 0.254, 0.1159, 0.3194], ["O", "4a", 0.0311, 0.3689, 0.8616], ["O", "4a", 0.024, 0.424, 0.1493], ["O", "4a", 0.0717, 0.1712, 0.4741], ["O", "4a", 0.1518, 0.1801, 0.1647], ["O", "4a", 0.1682, 0.3623, 0.7792], ["O", "4a", 0.1822, 0.4319, 0.483], ["O", "4a", 0.2638, 0.1329, 0.4963], ["O", "4a", 0.258, 0.0588, 0.798], ["O", "4a", 0.346, 0.1889, 0.3283], ["O", "4a", 0.3685, 0.3284, 0.7974], ["O", "4a", 0.4696, 0.4182, 0.3427], ["O", "4a", 0.4596, 0.3739, 0.631]], "relaxed_in": "r²SCAN", "starting_structure": "a calculated one from the Materials Project"}, "values": {"electron_frohlich_coupling": 6.29, "electron_polaron_binding_meV": null, "electron_polaron_mass_m_e": null, "hole_frohlich_coupling": 7.14, "hole_polaron_binding_meV": null, "hole_polaron_mass_m_e": null, "mean_longitudinal_polar_phonon_meV": 83}, "ground_state": {"method": "r²SCAN", "program": "dft", "energy_above_hull_meV_per_atom": 25, "magnetic_order": "none"}, "notes_on_the_results": {"notes": ["ε∞ is 2.82 and ε₀ is 8.14, and 1/ε∞ − 1/ε₀, as a mean over directions, is 0.231. The longitudinal polar modes that screen most lie between 41 and 162 meV. One mean stands for them only roughly.", "Electrons, at the zone-boundary point k = (1, 0, 0): the conductivity mass is 4.5, and α uses ⟨√m⟩² = 4.1. Summed over the polar modes, α is 6.29, and with a mean phonon of 83 meV the length √(ħ/2mω) is 3.3 Å. The polaron is bound by 591 meV, and its mass is 68. With the band's anisotropy, the coupling adds to the polaron's mass, to first order, as α = 8.03 would in a round band. By direction and band, the masses run from about 1.9 to 30 or more, so one mass stands for them only roughly. The polaron's binding and mass count as no value, since so strongly coupled a carrier may well trap itself and hop, which a large polaron's model doesn't describe. Many carriers would lie further from the edge than the band was followed, so the conductivity mass and the polaron's mass are rough.", "Holes, at Γ: the conductivity mass is 4.3, and α uses ⟨√m⟩² = 5.3. Summed over the polar modes, α is 7.14, and with a mean phonon of 83 meV the length √(ħ/2mω) is 2.9 Å. The polaron is bound by 695 meV, and its mass is 320. With the band's anisotropy, the coupling adds to the polaron's mass, to first order, as α = 10.42 would in a round band. By direction and band, the masses run from about 1.9 to 170 or more, so one mass stands for them only roughly. The polaron's binding and mass count as no value, since so strongly coupled a carrier may well trap itself and hop, which a large polaron's model doesn't describe. Many carriers would lie further from the edge than the band was followed, so the conductivity mass and the polaron's mass are rough.", "Each band within 0.12 eV of an edge is calculated out to 0.4 Å⁻¹ from it, and interpolated smoothly between the calculated directions. The conductivity mass is from the carriers' mean squared speed in those bands, by Boltzmann's weights. Their kT is set to two fifths of the phonons' energy, so that a parabolic band's current would be carried at that energy.", "For the coupling and the range of masses, a band is taken as a parabola in each direction, which understates α and the polaron's mass where it flattens further out. Where it doesn't reach the phonons' energy, the parabola is fitted where it comes nearest to that, and is rough. In the coupling, a split-off band counts by its Boltzmann factor at 300 K, or is left out if it's over 0.04 eV away and flat in some direction. A polaron's mass is the conductivity mass times the factor that Feynman's whole solution gives for the ellipsoid that best fits its band.", "The lowest vibration at Γ, at 21 cm⁻¹, is too near zero to tell whether the crystal would distort."]}, "run_times": {"this_property": ["r²SCAN DFPT Γ-point phonons, permittivity and Born charges with their ground state (34 atoms, 3×3×3 k-mesh, further k-points of its own for the field's response): 85 s on 16 vCPUs (AMD EPYC).", "r²SCAN single point with band energies, 4 runs (34 atoms, 3×3×3 k-mesh): from 10 s (bands at 11 k-points) to 43 s (bands at 105 k-points) on 16 vCPUs, summing to 1.8 min.", "Together these used 51 vCPU-minutes."]}}